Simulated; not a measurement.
{"formula": "FePt2Sn4", "space_group": "R-3m", "property": "orbital make-up of the electronic states", "method": {"name": "r²SCAN, with Löwdin's projections of the states", "program": "our DFT code", "known_error": "In our tests on 61 crystals, our DFT code and VASP agreed within 0.05 eV on a centre and 1 point on a share nine times in ten, but another choice of orbitals often changes a share by 10 to 60% of itself, and typically moves a centre by 0.1 eV, or by 0.3 for an early metal's d and 0.7 for a metal's p."}, "notes": ["Our DFT code projects the states on free atoms' orbitals, made orthogonal by Löwdin's method, and our own script averages over energy, so counts and shares are approximate.", "A shell's centre is the mean energy of the middle 80% of its filled states, over all its element's atoms, and its marks are the means around their 10% and 90% points. Its count includes its share of the bonds, so a formally empty shell has one too.", "Energies are from the Fermi level, and states are counted down to −12 eV, or −17 for Sn 5s and Sn 5p. A shell may have gaps between its marks, so its centre is a mean and needn't be a level. Weight in a distant band can pull a mark far out, and the centre too.", "Densities of states are of both spins, and are converged to about 5%, except beside narrow peaks and in dips. Those at the Fermi level are averaged over about 0.1 eV, so beside a steep edge they take in its tail.", "The rest of the states lies in shells that aren't named, such as most elements' outer s, or in no orbital, as between the atoms. Most metals' empty p shells aren't projected on, so their neighbours' counts and shares take in part of that weight.", "These states are calculated without spin–orbit coupling, which would split Pt 5d and Sn 5p.", "The remaining notes are on the crystal's structure and ground state.", "r²SCAN puts the magnetic metals Cr, Fe and Co too low in energy beside many of their compounds, so one that has been made can seem unstable, most of all where that element is among its competing phases.", "r²SCAN can give a metal moments that are too large, or that the real one lacks, and can choose the wrong order."], "caution": "The crystal's structure or ground state is in some doubt; see the notes after the results.", "structure": {"cell": {"a": 4.325, "c": 27.168}, "sites": [["Fe", "3a", 0, 0, 0], ["Pt", "6c", 0, 0, 0.0949], ["Sn", "6c", 0, 0, 0.2011], ["Sn", "6c", 0, 0, 0.3791]], "relaxed_in": "r²SCAN", "starting_structure": "a calculated one from the Alexandria database"}, "values": {"filled_shells": {"Fe 3d": {"electrons_per_atom": 6.6, "centre_eV": -2.97, "lower_mark_eV": -4.8, "upper_mark_eV": -0.8}, "Pt 5d": {"electrons_per_atom": 9.0, "centre_eV": -4.05, "lower_mark_eV": -5.8, "upper_mark_eV": -2.3}, "Sn 5s": {"electrons_per_atom": 1.5, "centre_eV": -7.6, "lower_mark_eV": -10.3, "upper_mark_eV": -2.3}, "Sn 5p": {"electrons_per_atom": 2.6, "centre_eV": -3.67, "lower_mark_eV": -7.9, "upper_mark_eV": -0.8}}, "states_at_the_fermi_level_per_eV_per_atom": 0.41, "mean_states_per_eV_per_atom_in_ranges_from_the_fermi_level": {"−1.5 to 0 eV": 0.5, "−0.3 to 0 eV": 0.3, "0 to 0.3 eV": 0.4, "0 to 1.5 eV": 0.49}, "shares_at_the_fermi_level_percent": {"Fe 3d": 37, "Sn 5p": 34, "Pt 5d": 12, "Sn 5s": 9, "the rest": 8}, "states_at_the_fermi_level_per_eV_per_atom_of_its_element": {"Fe 3d": 1.07, "Pt 5d": 0.17, "Sn 5s": 0.063, "Sn 5p": 0.24}}, "ground_state": {"method": "r²SCAN", "program": "our DFT code", "energy_above_hull_meV_per_atom": 51, "magnetic_order": "antiferromagnetic"}, "notes_on_the_results": {"notes": ["Within 1.5 eV of the Fermi level the density of states, per eV and atom and averaged over about 0.1 eV, is highest (0.69) at +1.35 eV. Within 1.5 eV of the Fermi level it is lowest (0.27) at −0.20 eV.", "The remaining notes are on the crystal's structure and ground state.", "In its magnetic order, a distortion strains the crystal by up to 0.3% and shifts atoms by up to 0.01 Å, which is averaged out in the structure that is given."]}, "run_times": {"this_property": ["Our DFT code, r²SCAN single point with density of states (14 atoms, 405 k-points, 2,304-point k-mesh for the density of states, spin-polarised): 2.9 min on 16 vCPUs (AMD EPYC)."]}}